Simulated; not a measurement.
{"formula": "Y(CN2)F", "space_group": "P2_1/m", "property": "point defect", "of": {"defect": "interstitial F"}, "method": {"name": "r²SCAN supercell at one k-point, searched from several starting structures in PBEsol, corrected for its size, and set against HSE06's band edges", "program": "VASP 6.6.1, with our DFT code for the band edges and the permittivity, and pydefect 0.10.1 for the correction", "known_error": "This sort of defect wasn't checked systematically, but donors' levels deeper than 0.1 eV were 0.4 eV from measured ones on average, and anion vacancies' 0.6 eV, and localised holes were up to 0.8 eV too deep; formation energies were 0.5 eV off for Schottky and Frenkel pairs, nearly all in halides, and a like calculation of neutral oxygen vacancies was 0.8 eV off."}, "notes": ["Charges from +1 to −1 were calculated, in a supercell of 80 atoms whose images lie 10.5 Å apart. There, at one mean-value k-point, away from Γ, VASP relaxed eight defect structures with PBEsol, and then, with r²SCAN, the best at each charge that the defect held. A relaxation stops, often at its first step in the second functional, once it is predicted to gain under 4 meV more in the first or 8 meV in the second, and that gain is counted. One that runs out of steps may have up to 50 meV left. The size correction (after Kumagai and Oba) uses a static permittivity of 8.2 to 13.9 by axis.", "By these energies the crystal can't form from F₂ and N₂ at 1000 K and 1 bar (−1.09 eV for F and −1.03 eV for N), so, of the growths that its competing phases allow, the one that needs the least of those gases is taken, whether or not it is the best. These energies put the crystal 12 meV per atom above its competing phases of other formulas, which is within the functional's error, so it is taken as level with them, which narrows the chemical potentials' range or fixes them. From its element at 0 K, whatever else that would form, it costs 4.88 eV less.", "Only its likeliest places were calculated, so a lower one may have been missed. Only the nearest neighbours are listed, so longer bonds may be left out. HSE06 often makes so wide a gap too narrow, by a few tenths of an eV or, in the widest, by over 2 eV, so levels may lie further from one edge or both than is given, and one just inside the true gap may be missed. The edges' error also passes into the formation energies of charged states, and of those with a shallow or localised carrier.", "The remaining notes are on the crystal's structure and ground state.", "The gap in r²SCAN is typically 20 to 30% too narrow, by our tests."], "caution": "Some of these results are doubtful; see the notes after them.", "values": {"host_band_gap_eV": 4.56, "stable_charges": [0, -1], "further_charges_may_be_stable": true, "transition_levels": [{"charges": "0/-1", "above_valence_band_eV": 1.15, "below_conduction_band_eV": 3.41, "kind": "hole localised at the defect"}], "formation_energy_with_fermi_level_at_valence_band_top_eV": {"0": 3.8, "-1": 4.95}, "formation_energy_with_fermi_level_in_mid_gap_eV": 2.67, "growth_for_these_energies": {"chemical_potentials_from_elements_at_0_K_eV": {"F": -4.88}, "in_equilibrium_with": ["the phases into which the crystal would decompose, in its place", "elemental C", "solid YF₃ from the Materials Project", "solid Y₂(CN₂)₃ (structure by analogy)", "solid YN from the Materials Project"]}, "unpaired_electrons": {"0": 1, "-1": 0}, "capture_of_a_carrier": {"charge_before": 0, "captures": "electron", "zero_phonon_line_eV": 3.41, "relaxation_energy_eV": 1.12, "mean_phonon_energy_meV": 101, "huang_rhys_factor": 11.1, "classical_barrier_to_nonradiative_capture_eV": 1.16, "emission_peak_if_radiative_eV": 2.28, "emission_width_at_300_K_eV": 0.81}}, "structure": {"cell": {"a": 5.421, "b": 3.504, "c": 6.452, "beta": 97.38}, "sites": [["Y", "2e", 0.1443, 0.25, 0.2687], ["C", "2e", 0.3517, 0.25, 0.8318], ["N", "2e", 0.1381, 0.25, 0.8803], ["N", "2e", 0.5595, 0.25, 0.7831], ["F", "2e", 0.8346, 0.25, 0.4867]], "relaxed_in": "r²SCAN", "starting_structure": "a calculated one from the Alexandria database"}, "ground_state": {"method": "r²SCAN", "program": "our DFT code", "energy_above_hull_meV_per_atom": 12, "magnetic_order": "none"}, "notes_on_the_results": {"notes": ["Aligned by the mean electrostatic potential, HSE06's valence-band top lies 0.49 eV below r²SCAN's, and its conduction-band bottom 0.32 eV above r²SCAN's, whose gap is 3.75 eV with the supercell's settings. Unless it is said below, a deep level stays put while those edges move, so its depth changes by that edge's shift.", "At the level (0/−1) the hole is localised on and around one N (one with 1 C and 2 Y neighbours). Its energy is taken from the orbital that it empties, in the distorted cell with that orbital filled, since r²SCAN would spread it out, and moves with the valence-band top from r²SCAN to HSE06. It isn't known whether the defect can turn positive, since no starting structure put a second hole into the first one's distortion.", "At a charge of −1, it has 2 Y at 2.23 Å, 2 F at 2.30 Å, 2 N at 2.42 Å and 2 C at 2.70 Å. At a charge of 0 the defect has the localised hole. 38% of its orbital is on one N, with 25% on one F and 16% on another N nearby. The first N's bond to C, of 1.20 Å, lengthens by 0.03 Å, and its 2 bonds to Y, of 2.36 to 2.48 Å, lengthen by 0.05 Å. At one F, the angle between its two bonds closes from 179° to 170°.", "At a charge of 0 the defect can capture an electron from the conduction-band bottom, which frees 3.41 eV. The atoms then move, by 2.6 amu^½ Å in mass-weighted distance, and give 1.12 eV to phonons, so the emission peaks at 2.28 eV. Of that relaxation, 0.35 eV is the correction for the cell's size, mostly for the ions' polarisation beyond it. The motion and its forces are only those within the cell. By the forces that set off that motion, the phonons' mean energy is 101 meV, and so the Huang–Rhys factor is 11. That makes the band 0.79 eV wide at half its height in the cold, and 0.81 eV at 300 K. The two states' parabolas cross 1.2 eV up, which is the classical barrier to capture without light. Any error in HSE06's gap passes into these energies. Stiff modes rule the phonons' mean energy, so the Huang–Rhys factor is a lower bound. In our tests in GaN, this method's emission peaks were 0.15 to 0.9 eV too low.", "By this method a hole also traps itself in the perfect crystal, by 0.30 eV, so no more than the rest of its depth binds it to the defect."]}, "run_times": {"this_property": ["Our DFT code, r²SCAN single point (10 atoms, 80 k-points): 6 s on 4 vCPUs (Intel Xeon).", "Our DFT code, HSE06 single point with band energies (10 atoms, 48 k-points, bands at 1 k-point): 19 s on 16 vCPUs (AMD EPYC).", "Our DFT code, r²SCAN single point with band energies (10 atoms, 160 k-points, bands at 4 k-points): 9 s on 4 vCPUs (Intel Xeon).", "Our DFT code, r²SCAN DFPT Γ-point phonons, permittivity and Born charges with their ground state (10 atoms, 80 k-points, further k-points of its own for the field's response): 14 s on 16 vCPUs (AMD EPYC).", "pydefect, finite-size charge corrections, 15 runs: 2 to 5 s each on 4 vCPUs, summing to 43 s.", "Its runs, timed or not, include those on the perfect crystal, and any on an element, but not those behind its hull of competing phases."]}}